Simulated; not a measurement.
{"material": "amorphous Si₀.₅Zr₀.₅O₁.₄₅N₀.₃₆ on GaN", "family": "amorphous insulators on GaN and silicon carbide", "design": {"channel": "GaN", "host": "Zr", "guest": "Si", "share": 0.5, "nitrogen": 0.2}, "what": "one periodic stack of amorphous Si₀.₅Zr₀.₅O₁.₄₅N₀.₃₆ and GaN(0001), with two interfaces", "formula": "Ga120Zr20H18N136O65Si20", "method": "Quenched from the melt with the learned potential PET-MAD, and partly relaxed in r²SCAN with the channel's inner planes held. The barriers use this stack's line-up, HSE06 edges for the channel, and dielectric-dependent PBE0 edges for the vibrating glass. The channel is two mirrored halves, whose backs are capped with hydrogen and face each other across a gap.", "check_against_measurements": {"summary": "Barriers for holes were compared with 18 photoemission values from three groups, mostly of simple oxides on GaN. A change of insulator within one group's values was 0.63 eV off, against 1.03 eV for predicting no change, but among the metal oxides alone it was hardly better than predicting no change. Barriers for electrons failed the same check (1.6 eV off, no better than no change), and oxynitrides, the interface's own dipole and the other properties are unchecked.", "properties": {"barrier for holes": {"bar": "missed, with an error in a change of 0.63 eV, where 0.5 was allowed and predicting no change gives 1.03", "least_change_taken_as_resolved": "0.65 eV"}}, "failed": {"barrier for electrons": "an error in a change of 1.63 eV, against a bar of 0.50 and 1.60 for predicting no change"}}, "known_limit": "Against 12 measured cases on GaN and SiC, ten of this method's conduction edges were within about 0.8 eV, as often high as low. MgO's was about 3 eV too low, and that of an oxide of Al and Ti 1.5 eV too high. So a change in the barrier for electrons between insulators was no better than predicting none.", "caveats": ["By our own rule, a cell is partly crystallised if its cations' strongest Bragg peak is over half a perfect crystal's. Glassy ones have 0.15 to 0.4 of it, and some lie between.", "The hybrid's gaps of these glasses can miss those of real films by about 2 eV either way. Silica's is 9.9 eV against a measured 8.9 (Afanas'ev and Stesmans, 2000), and MgO's barriers on GaN are 2.3 eV for holes and 0.1 for electrons, against a measured 1.2 and 2.8 (Supardan and colleagues, 2019)."], "against_photoemission": "This very pair wasn't compared. In the check's SiO₂ on GaN, the barrier for holes is within 0.1 eV of the median of 2 series of measurements (whose values span 1.2 eV). In the check's ZrO₂ on GaN, the insulator's conduction edge over the channel's valence edge is 0.32 eV below one group's measured value, and the barrier for holes is 0.75 eV above one group's measured value. Nitrogen moves the valence edge, and this design may miss by another amount.", "quench_ps": 13.8, "partly_crystallised": false, "strongest_bragg_peak_of_the_cations": 0.206, "barriers_ev": {"electrons": 2.182, "holes": 0.418}, "r2scan_gap_at_one_k_point_ev": 1.451, "largest_force_left_ev_angstrom": 0.807, "structure_from_learned_potential": {"lattice_angstrom": [[9.567, 5.524, 0.0], [-9.567, 5.524, 0.0], [0.0, 0.0, 46.459]], "sites_fractional": [["Ga", 0.9914, 0.495, 0.6047], ["Ga", 0.162, 0.8317, 0.6051], ["Ga", 0.9997, 0.9982, 0.606], ["Ga", 0.1618, 0.3335, 0.605], ["Ga", 0.3287, 0.6609, 0.605], ["Ga", 0.3277, 0.1666, 0.6055], ["Ga", 0.4988, 0.5034, 0.6003], ["Ga", 0.6629, 0.8341, 0.602], ["Ga", 0.4872, 0.9888, 0.6054], ["Ga", 0.6627, 0.3306, 0.6015], ["Ga", 0.8299, 0.6648, 0.6019], ["Ga", 0.8281, 0.1648, 0.6044], ["N", 0.1612, 0.6627, 0.5919], ["N", 0.3278, 0.0005, 0.591], ["N", 0.1614, 0.1655, 0.5909], ["N", 0.3276, 0.4944, 0.5892], ["N", 0.4937, 0.8291, 0.5893], ["N", 0.4967, 0.3327, 0.5903], ["N", 0.666, 0.6693, 0.5884], ["N", 0.8336, 0.0007, 0.5918], ["N", 0.6577, 0.1585, 0.591], ["N", 0.8286, 0.4971, 0.589], ["N", 0.999, 0.8344, 0.5902], ["N", 0.9944, 0.3301, 0.5903], ["Ga", 0.1661, 0.6662, 0.5489], ["Ga", 0.3328, 0.0003, 0.5487], ["Ga", 0.166, 0.1666, 0.5488], ["Ga", 0.3317, 0.4992, 0.5476], ["Ga", 0.4987, 0.8328, 0.5479], ["Ga", 0.4991, 0.3326, 0.5477], ["Ga", 0.6671, 0.6674, 0.547], ["Ga", 0.8344, 0.0006, 0.5485], ["Ga", 0.6651, 0.1645, 0.5483], ["Ga", 0.8335, 0.4998, 0.5474], ["Ga", 0.0009, 0.8346, 0.5482], ["Ga", 0.9997, 0.333, 0.5484], ["N", 0.0, 0.5, 0.5342], ["N", 0.1667, 0.8333, 0.5342], ["N", 0.0, 0.0, 0.5342], ["N", 0.1667, 0.3333, 0.5342], ["N", 0.3333, 0.6667, 0.5342], ["N", 0.3333, 0.1667, 0.5342], ["N", 0.5, 0.5, 0.5342], ["N", 0.6667, 0.8333, 0.5342], ["N", 0.5, 0.0, 0.5342], ["N", 0.6667, 0.3333, 0.5342], ["N", 0.8333, 0.6667, 0.5342], ["N", 0.8333, 0.1667, 0.5342], ["Ga", 0.0, 0.5, 0.4921], ["Ga", 0.1667, 0.8333, 0.4921], ["Ga", 0.0, 0.0, 0.4921], ["Ga", 0.1667, 0.3333, 0.4921], ["Ga", 0.3333, 0.6667, 0.4921], ["Ga", 0.3333, 0.1667, 0.4921], ["Ga", 0.5, 0.5, 0.4921], ["Ga", 0.6667, 0.8333, 0.4921], ["Ga", 0.5, 0.0, 0.4921], ["Ga", 0.6667, 0.3333, 0.4921], ["Ga", 0.8333, 0.6667, 0.4921], ["Ga", 0.8333, 0.1667, 0.4921], ["N", 0.1667, 0.6667, 0.4783], ["N", 0.3333, 1.0, 0.4783], ["N", 0.1667, 0.1667, 0.4783], ["N", 0.3333, 0.5, 0.4783], ["N", 0.5, 0.8333, 0.4783], ["N", 0.5, 0.3333, 0.4783], ["N", 0.6667, 0.6667, 0.4783], ["N", 0.8333, 1.0, 0.4783], ["N", 0.6667, 0.1667, 0.4783], ["N", 0.8333, 0.5, 0.4783], ["N", 0.0, 0.8333, 0.4783], ["N", 1.0, 0.3333, 0.4783], ["Ga", 0.1667, 0.6667, 0.4362], ["Ga", 0.3333, 1.0, 0.4362], ["Ga", 0.1667, 0.1667, 0.4362], ["Ga", 0.3333, 0.5, 0.4362], ["Ga", 0.5, 0.8333, 0.4362], ["Ga", 0.5, 0.3333, 0.4362], ["Ga", 0.6667, 0.6667, 0.4362], ["Ga", 0.8333, 1.0, 0.4362], ["Ga", 0.6667, 0.1667, 0.4362], ["Ga", 0.8333, 0.5, 0.4362], ["Ga", 0.0, 0.8333, 0.4362], ["Ga", 1.0, 0.3333, 0.4362], ["N", 0.0, 0.5, 0.4224], ["N", 0.1667, 0.8333, 0.4224], ["N", 0.0, 0.0, 0.4224], ["N", 0.1667, 0.3333, 0.4224], ["N", 0.3333, 0.6667, 0.4224], ["N", 0.3333, 0.1667, 0.4224], ["N", 0.5, 0.5, 0.4224], ["N", 0.6667, 0.8333, 0.4224], ["N", 0.5, 0.0, 0.4224], ["N", 0.6667, 0.3333, 0.4224], ["N", 0.8333, 0.6667, 0.4224], ["N", 0.8333, 0.1667, 0.4224], ["Ga", 0.0, 0.5, 0.3803], ["Ga", 0.1667, 0.8333, 0.3803], ["Ga", 0.0, 0.0, 0.3803], ["Ga", 0.1667, 0.3333, 0.3803], ["Ga", 0.3333, 0.6667, 0.3803], ["Ga", 0.3333, 0.1667, 0.3803], ["Ga", 0.5, 0.5, 0.3803], ["Ga", 0.6667, 0.8333, 0.3803], ["Ga", 0.5, 0.0, 0.3803], ["Ga", 0.6667, 0.3333, 0.3803], ["Ga", 0.8333, 0.6667, 0.3803], ["Ga", 0.8333, 0.1667, 0.3803], ["N", 0.1667, 0.6667, 0.3665], ["N", 0.3333, 1.0, 0.3665], ["N", 0.1667, 0.1667, 0.3665], ["N", 0.3333, 0.5, 0.3665], ["N", 0.5, 0.8333, 0.3665], ["N", 0.5, 0.3333, 0.3665], ["N", 0.6667, 0.6667, 0.3665], ["N", 0.8333, 1.0, 0.3665], ["N", 0.6667, 0.1667, 0.3665], ["N", 0.8333, 0.5, 0.3665], ["N", 0.0, 0.8333, 0.3665], ["N", 1.0, 0.3333, 0.3665], ["H", 0.3333, 1.0, 0.3446], ["H", 0.1667, 0.1667, 0.3446], ["H", 0.3333, 0.5, 0.3446], ["H", 0.5, 0.8333, 0.3446], ["H", 0.6667, 0.6667, 0.3446], ["H", 0.6667, 0.1667, 0.3446], ["H", 0.8333, 0.5, 0.3446], ["H", 0.0, 0.8333, 0.3446], ["H", 1.0, 0.3333, 0.3446], ["Ga", 0.0044, 0.5019, 0.0074], ["Ga", 0.1788, 0.8361, 0.9966], ["Ga", 0.0006, 0.9949, 0.9954], ["Ga", 0.1733, 0.3379, 0.9986], ["Ga", 0.328, 0.6653, 0.9986], ["Ga", 0.3349, 0.1684, 0.0011], ["Ga", 0.5024, 0.5011, 0.9983], ["Ga", 0.6675, 0.8332, 0.0013], ["Ga", 0.5088, 0.0088, 0.0001], ["Ga", 0.6661, 0.3353, 0.0031], ["Ga", 0.8346, 0.6673, 0.0019], ["Ga", 0.8368, 0.1702, 0.0008], ["N", 0.1677, 0.6705, 0.0152], ["N", 0.3394, 0.0032, 0.0137], ["N", 0.1614, 0.1629, 0.0125], ["N", 0.3384, 0.5029, 0.0136], ["N", 0.4989, 0.835, 0.0119], ["N", 0.4989, 0.3355, 0.0149], ["N", 0.6678, 0.6659, 0.0148], ["N", 0.8397, 0.0025, 0.0124], ["N", 0.6711, 0.1702, 0.0157], ["N", 0.8373, 0.5033, 0.0151], ["N", 0.0069, 0.8345, 0.0112], ["N", 0.0067, 0.3356, 0.014], ["Ga", 0.1689, 0.6694, 0.0569], ["Ga", 0.3342, 0.0004, 0.0556], ["Ga", 0.1651, 0.1655, 0.0551], ["Ga", 0.3345, 0.5003, 0.0553], ["Ga", 0.4994, 0.8335, 0.0552], ["Ga", 0.4989, 0.334, 0.0564], ["Ga", 0.6656, 0.6656, 0.0563], ["Ga", 0.8353, 0.0003, 0.0553], ["Ga", 0.6666, 0.1663, 0.0568], ["Ga", 0.8329, 0.5006, 0.0574], ["Ga", 0.0023, 0.8349, 0.0548], ["Ga", 0.0014, 0.3321, 0.0566], ["N", 0.0, 0.5, 0.0697], ["N", 0.1667, 0.8333, 0.0697], ["N", 0.0, 0.0, 0.0697], ["N", 0.1667, 0.3333, 0.0697], ["N", 0.3333, 0.6667, 0.0697], ["N", 0.3333, 0.1667, 0.0697], ["N", 0.5, 0.5, 0.0697], ["N", 0.6667, 0.8333, 0.0697], ["N", 0.5, 0.0, 0.0697], ["N", 0.6667, 0.3333, 0.0697], ["N", 0.8333, 0.6667, 0.0697], ["N", 0.8333, 0.1667, 0.0697], ["Ga", 0.0, 0.5, 0.1118], ["Ga", 0.1667, 0.8333, 0.1118], ["Ga", 0.0, 0.0, 0.1118], ["Ga", 0.1667, 0.3333, 0.1118], ["Ga", 0.3333, 0.6667, 0.1118], ["Ga", 0.3333, 0.1667, 0.1118], ["Ga", 0.5, 0.5, 0.1118], ["Ga", 0.6667, 0.8333, 0.1118], ["Ga", 0.5, 0.0, 0.1118], ["Ga", 0.6667, 0.3333, 0.1118], ["Ga", 0.8333, 0.6667, 0.1118], ["Ga", 0.8333, 0.1667, 0.1118], ["N", 0.1667, 0.6667, 0.1256], ["N", 0.3333, 1.0, 0.1256], ["N", 0.1667, 0.1667, 0.1256], ["N", 0.3333, 0.5, 0.1256], ["N", 0.5, 0.8333, 0.1256], ["N", 0.5, 0.3333, 0.1256], ["N", 0.6667, 0.6667, 0.1256], ["N", 0.8333, 1.0, 0.1256], ["N", 0.6667, 0.1667, 0.1256], ["N", 0.8333, 0.5, 0.1256], ["N", 0.0, 0.8333, 0.1256], ["N", 1.0, 0.3333, 0.1256], ["Ga", 0.1667, 0.6667, 0.1677], ["Ga", 0.3333, 1.0, 0.1677], ["Ga", 0.1667, 0.1667, 0.1677], ["Ga", 0.3333, 0.5, 0.1677], ["Ga", 0.5, 0.8333, 0.1677], ["Ga", 0.5, 0.3333, 0.1677], ["Ga", 0.6667, 0.6667, 0.1677], ["Ga", 0.8333, 1.0, 0.1677], ["Ga", 0.6667, 0.1667, 0.1677], ["Ga", 0.8333, 0.5, 0.1677], ["Ga", 0.0, 0.8333, 0.1677], ["Ga", 1.0, 0.3333, 0.1677], ["N", 0.0, 0.5, 0.1815], ["N", 0.1667, 0.8333, 0.1815], ["N", 0.0, 0.0, 0.1815], ["N", 0.1667, 0.3333, 0.1815], ["N", 0.3333, 0.6667, 0.1815], ["N", 0.3333, 0.1667, 0.1815], ["N", 0.5, 0.5, 0.1815], ["N", 0.6667, 0.8333, 0.1815], ["N", 0.5, 0.0, 0.1815], ["N", 0.6667, 0.3333, 0.1815], ["N", 0.8333, 0.6667, 0.1815], ["N", 0.8333, 0.1667, 0.1815], ["Ga", 0.0, 0.5, 0.2236], ["Ga", 0.1667, 0.8333, 0.2236], ["Ga", 0.0, 0.0, 0.2236], ["Ga", 0.1667, 0.3333, 0.2236], ["Ga", 0.3333, 0.6667, 0.2236], ["Ga", 0.3333, 0.1667, 0.2236], ["Ga", 0.5, 0.5, 0.2236], ["Ga", 0.6667, 0.8333, 0.2236], ["Ga", 0.5, 0.0, 0.2236], ["Ga", 0.6667, 0.3333, 0.2236], ["Ga", 0.8333, 0.6667, 0.2236], ["Ga", 0.8333, 0.1667, 0.2236], ["N", 0.1667, 0.6667, 0.2374], ["N", 0.3333, 1.0, 0.2374], ["N", 0.1667, 0.1667, 0.2374], ["N", 0.3333, 0.5, 0.2374], ["N", 0.5, 0.8333, 0.2374], ["N", 0.5, 0.3333, 0.2374], ["N", 0.6667, 0.6667, 0.2374], ["N", 0.8333, 1.0, 0.2374], ["N", 0.6667, 0.1667, 0.2374], ["N", 0.8333, 0.5, 0.2374], ["N", 0.0, 0.8333, 0.2374], ["N", 1.0, 0.3333, 0.2374], ["H", 0.3333, 1.0, 0.2593], ["H", 0.1667, 0.1667, 0.2593], ["H", 0.3333, 0.5, 0.2593], ["H", 0.5, 0.8333, 0.2593], ["H", 0.6667, 0.6667, 0.2593], ["H", 0.6667, 0.1667, 0.2593], ["H", 0.8333, 0.5, 0.2593], ["H", 0.0, 0.8333, 0.2593], ["H", 1.0, 0.3333, 0.2593], ["Zr", 0.9331, 0.7971, 0.6717], ["N", 0.969, 0.5833, 0.7312], ["O", 0.7493, 0.271, 0.9158], ["O", 0.8401, 0.3245, 0.7475], ["Zr", 0.7855, 0.0234, 0.6829], ["O", 0.0284, 0.1962, 0.7791], ["O", 0.8096, 0.0364, 0.755], ["O", 0.9603, 0.533, 0.925], ["O", 0.7905, 0.7496, 0.7507], ["O", 0.7025, 0.4848, 0.9131], ["O", 0.0703, 0.1625, 0.8353], ["Si", 0.3032, 0.8728, 0.664], ["N", 0.315, 0.1535, 0.9605], ["N", 0.1921, 0.3336, 0.9578], ["Zr", 0.3621, 0.0212, 0.938], ["O", 0.4708, 0.0934, 0.9031], ["Si", 0.228, 0.9821, 0.7117], ["O", 0.4832, 0.5244, 0.7384], ["Si", 0.5149, 0.6756, 0.6527], ["O", 0.8281, 0.2074, 0.9631], ["O", 0.3398, 0.0007, 0.6867], ["O", 0.6341, 0.6376, 0.7953], ["O", 0.8562, 0.4496, 0.8713], ["Si", 0.5689, 0.8356, 0.8493], ["O", 0.2298, 0.3592, 0.7443], ["Si", 0.6622, 0.4864, 0.9486], ["O", 0.1323, 0.7054, 0.7762], ["O", 0.0101, 0.0003, 0.6477], ["O", 0.2176, 0.1241, 0.7104], ["O", 0.1389, 0.3259, 0.645], ["Zr", 0.3828, 0.3091, 0.7294], ["O", 0.4386, 0.2015, 0.7558], ["Si", 0.3381, 0.549, 0.8757], ["O", 0.2597, 0.737, 0.6861], ["Zr", 0.9198, 0.9769, 0.8431], ["Zr", 0.17, 0.709, 0.7296], ["O", 0.5481, 0.0272, 0.7617], ["O", 0.7642, 0.6005, 0.6977], ["N", 0.6477, 0.2159, 0.8436], ["Si", 0.7561, 0.6398, 0.7761], ["O", 0.0763, 0.7328, 0.871], ["N", 0.8094, 0.8617, 0.691], ["O", 0.3075, 0.6241, 0.7311], ["Si", 0.798, 0.8, 0.9462], ["O", 0.5546, 0.0762, 0.9593], ["O", 0.5468, 0.3386, 0.704], ["Zr", 0.9395, 0.513, 0.7748], ["N", 0.519, 0.4983, 0.9564], ["O", 0.2733, 0.0253, 0.8587], ["N", 0.6814, 0.3568, 0.963], ["Si", 0.41, 0.0464, 0.7645], ["O", 0.1602, 0.8342, 0.6455], ["Si", 0.805, 0.3187, 0.6556], ["O", 0.6865, 0.8261, 0.9627], ["O", 0.5018, 0.6786, 0.8654], ["Zr", 0.6341, 0.6101, 0.886], ["O", 0.943, 0.4495, 0.6428], ["Zr", 0.9143, 0.647, 0.841], ["Zr", 0.1274, 0.8803, 0.7863], ["Si", 0.8105, 0.3352, 0.8418], ["O", 0.5489, 0.8063, 0.8154], ["O", 0.939, 0.3062, 0.8366], ["O", 0.7967, 0.6508, 0.9601], ["O", 0.7451, 0.7578, 0.9137], ["Zr", 0.169, 0.6665, 0.9294], ["O", 0.5735, 0.798, 0.76], ["Zr", 0.1115, 0.3451, 0.8161], ["O", 0.0009, 0.9353, 0.8835], ["O", 0.6634, 0.3246, 0.643], ["N", 0.3501, 0.6296, 0.6437], ["N", 0.967, 0.9337, 0.949], ["Si", 0.8256, 0.4335, 0.9059], ["O", 0.1536, 0.1468, 0.9153], ["Si", 0.9302, 0.0285, 0.7756], ["O", 0.5369, 0.5407, 0.6412], ["Zr", 0.7705, 0.4341, 0.7198], ["O", 0.0379, 0.9747, 0.7662], ["O", 0.0846, 0.8393, 0.7033], ["O", 0.6455, 0.8245, 0.6423], ["O", 0.5035, 0.6603, 0.6876], ["O", 0.8557, 0.4639, 0.818], ["Si", 0.7045, 0.2248, 0.9494], ["O", 0.4377, 0.9304, 0.6433], ["Si", 0.6381, 0.9593, 0.7487], ["O", 0.6399, 0.9686, 0.7136], ["Si", 0.2256, 0.2165, 0.9453], ["N", 0.2678, 0.6132, 0.9608], ["O", 0.7968, 0.1681, 0.6455], ["Si", 0.3407, 0.5255, 0.7524], ["N", 0.7542, 0.6543, 0.8537], ["Zr", 0.4748, 0.0719, 0.861], ["O", 0.7273, 0.4898, 0.7626], ["O", 0.8492, 0.9397, 0.8036], ["Si", 0.0603, 0.9753, 0.9173], ["Si", 0.128, 0.8988, 0.8691], ["O", 0.4118, 0.4702, 0.8942], ["O", 0.0623, 0.4308, 0.7797], ["Zr", 0.6732, 0.6996, 0.7157], ["Zr", 0.3489, 0.5189, 0.9377], ["O", 0.2442, 0.4698, 0.8485], ["O", 0.0902, 0.4334, 0.7059], ["N", 0.2677, 0.9327, 0.7435], ["N", 0.2766, 0.6028, 0.9032], ["N", 0.3301, 0.2032, 0.6456], ["Zr", 0.1608, 0.1925, 0.6685], ["O", 0.4699, 0.8917, 0.8602], ["O", 0.0446, 0.8742, 0.8337], ["N", 0.2316, 0.8366, 0.9582], ["O", 0.7879, 0.3108, 0.6897], ["N", 0.3602, 0.5613, 0.7872], ["Zr", 0.5005, 0.3596, 0.663], ["Zr", 0.0017, 0.2926, 0.7384], ["O", 0.3334, 0.0025, 0.7961], ["O", 0.7299, 0.9268, 0.859], ["O", 0.904, 0.6899, 0.7944], ["O", 0.3335, 0.3766, 0.6874], ["Zr", 0.2684, 0.5438, 0.6846], ["Si", 0.5235, 0.6947, 0.7903], ["O", 0.8441, 0.6729, 0.6405], ["O", 0.9666, 0.158, 0.7006], ["O", 0.1711, 0.9192, 0.9099]]}, "structure_after_r2scan": {"lattice_angstrom": [[9.567, 5.524, 0.0], [-9.567, 5.524, 0.0], [0.0, 0.0, 46.459]], "sites_fractional": [["Ga", 0.9922, 0.4942, 0.6054], ["Ga", 0.1647, 0.8326, 0.6047], ["Ga", 0.9987, 0.0021, 0.6054], ["Ga", 0.1665, 0.3368, 0.6054], ["Ga", 0.333, 0.6623, 0.6038], ["Ga", 0.3315, 0.167, 0.6056], ["Ga", 0.5015, 0.5017, 0.6003], ["Ga", 0.6655, 0.8346, 0.6009], ["Ga", 0.4914, 0.9903, 0.6049], ["Ga", 0.6654, 0.3307, 0.602], ["Ga", 0.8346, 0.667, 0.6037], ["Ga", 0.8299, 0.1648, 0.6037], ["N", 0.1624, 0.6617, 0.5917], ["N", 0.3311, 0.001, 0.5906], ["N", 0.1645, 0.1678, 0.5912], ["N", 0.3314, 0.4946, 0.5887], ["N", 0.4974, 0.8306, 0.5887], ["N", 0.5001, 0.3326, 0.59], ["N", 0.67, 0.6694, 0.5888], ["N", 0.8332, 0.0013, 0.5903], ["N", 0.6604, 0.16, 0.5905], ["N", 0.8308, 0.4984, 0.5895], ["N", 0.0009, 0.8373, 0.5908], ["N", 0.9978, 0.3309, 0.5907], ["Ga", 0.1658, 0.6658, 0.549], ["Ga", 0.3332, 0.0005, 0.5487], ["Ga", 0.1666, 0.1673, 0.549], ["Ga", 0.3321, 0.4988, 0.5475], ["Ga", 0.4992, 0.8332, 0.5475], ["Ga", 0.4995, 0.3325, 0.5478], ["Ga", 0.668, 0.6673, 0.5473], ["Ga", 0.8343, 0.0008, 0.548], ["Ga", 0.6653, 0.1649, 0.5483], ["Ga", 0.8337, 0.5003, 0.5479], ["Ga", 0.0007, 0.8346, 0.5486], ["Ga", 0.0004, 0.3335, 0.5486], ["N", 0.0, 0.5, 0.5342], ["N", 0.1667, 0.8333, 0.5342], ["N", 0.0, 0.0, 0.5342], ["N", 0.1667, 0.3333, 0.5342], ["N", 0.3333, 0.6667, 0.5342], ["N", 0.3333, 0.1667, 0.5342], ["N", 0.5, 0.5, 0.5342], ["N", 0.6667, 0.8333, 0.5342], ["N", 0.5, 0.0, 0.5342], ["N", 0.6667, 0.3333, 0.5342], ["N", 0.8333, 0.6667, 0.5342], ["N", 0.8333, 0.1667, 0.5342], ["Ga", 0.0, 0.5, 0.4921], ["Ga", 0.1667, 0.8333, 0.4921], ["Ga", 0.0, 0.0, 0.4921], ["Ga", 0.1667, 0.3333, 0.4921], ["Ga", 0.3333, 0.6667, 0.4921], ["Ga", 0.3333, 0.1667, 0.4921], ["Ga", 0.5, 0.5, 0.4921], ["Ga", 0.6667, 0.8333, 0.4921], ["Ga", 0.5, 0.0, 0.4921], ["Ga", 0.6667, 0.3333, 0.4921], ["Ga", 0.8333, 0.6667, 0.4921], ["Ga", 0.8333, 0.1667, 0.4921], ["N", 0.1667, 0.6667, 0.4783], ["N", 0.3333, 1.0, 0.4783], ["N", 0.1667, 0.1667, 0.4783], ["N", 0.3333, 0.5, 0.4783], ["N", 0.5, 0.8333, 0.4783], ["N", 0.5, 0.3333, 0.4783], ["N", 0.6667, 0.6667, 0.4783], ["N", 0.8333, 1.0, 0.4783], ["N", 0.6667, 0.1667, 0.4783], ["N", 0.8333, 0.5, 0.4783], ["N", 0.0, 0.8333, 0.4783], ["N", 1.0, 0.3333, 0.4783], ["Ga", 0.1667, 0.6667, 0.4362], ["Ga", 0.3333, 1.0, 0.4362], ["Ga", 0.1667, 0.1667, 0.4362], ["Ga", 0.3333, 0.5, 0.4362], ["Ga", 0.5, 0.8333, 0.4362], ["Ga", 0.5, 0.3333, 0.4362], ["Ga", 0.6667, 0.6667, 0.4362], ["Ga", 0.8333, 1.0, 0.4362], ["Ga", 0.6667, 0.1667, 0.4362], ["Ga", 0.8333, 0.5, 0.4362], ["Ga", 0.0, 0.8333, 0.4362], ["Ga", 1.0, 0.3333, 0.4362], ["N", 0.0, 0.5, 0.4224], ["N", 0.1667, 0.8333, 0.4224], ["N", 0.0, 0.0, 0.4224], ["N", 0.1667, 0.3333, 0.4224], ["N", 0.3333, 0.6667, 0.4224], ["N", 0.3333, 0.1667, 0.4224], ["N", 0.5, 0.5, 0.4224], ["N", 0.6667, 0.8333, 0.4224], ["N", 0.5, 0.0, 0.4224], ["N", 0.6667, 0.3333, 0.4224], ["N", 0.8333, 0.6667, 0.4224], ["N", 0.8333, 0.1667, 0.4224], ["Ga", 0.0, 0.5, 0.3803], ["Ga", 0.1667, 0.8333, 0.3803], ["Ga", 0.0, 0.0, 0.3803], ["Ga", 0.1667, 0.3333, 0.3803], ["Ga", 0.3333, 0.6667, 0.3803], ["Ga", 0.3333, 0.1667, 0.3803], ["Ga", 0.5, 0.5, 0.3803], ["Ga", 0.6667, 0.8333, 0.3803], ["Ga", 0.5, 0.0, 0.3803], ["Ga", 0.6667, 0.3333, 0.3803], ["Ga", 0.8333, 0.6667, 0.3803], ["Ga", 0.8333, 0.1667, 0.3803], ["N", 0.1667, 0.6667, 0.3665], ["N", 0.3333, 1.0, 0.3665], ["N", 0.1667, 0.1667, 0.3665], ["N", 0.3333, 0.5, 0.3665], ["N", 0.5, 0.8333, 0.3665], ["N", 0.5, 0.3333, 0.3665], ["N", 0.6667, 0.6667, 0.3665], ["N", 0.8333, 1.0, 0.3665], ["N", 0.6667, 0.1667, 0.3665], ["N", 0.8333, 0.5, 0.3665], ["N", 0.0, 0.8333, 0.3665], ["N", 1.0, 0.3333, 0.3665], ["H", 0.3333, 1.0, 0.3446], ["H", 0.1667, 0.1667, 0.3446], ["H", 0.3333, 0.5, 0.3446], ["H", 0.5, 0.8333, 0.3446], ["H", 0.6667, 0.6667, 0.3446], ["H", 0.6667, 0.1667, 0.3446], ["H", 0.8333, 0.5, 0.3446], ["H", 0.0, 0.8333, 0.3446], ["H", 1.0, 0.3333, 0.3446], ["Ga", 0.0114, 0.5044, 0.004], ["Ga", 0.1844, 0.8405, 0.9978], ["Ga", 0.0008, 0.9972, 0.9954], ["Ga", 0.1716, 0.3363, 0.9976], ["Ga", 0.3224, 0.6676, 0.9978], ["Ga", 0.3375, 0.1717, 0.0011], ["Ga", 0.5024, 0.5039, 0.999], ["Ga", 0.6675, 0.8351, 0.0013], ["Ga", 0.506, 0.0084, 0.9992], ["Ga", 0.6673, 0.3384, 0.0029], ["Ga", 0.836, 0.6689, 0.0015], ["Ga", 0.8365, 0.1738, 0.0002], ["N", 0.1671, 0.6729, 0.016], ["N", 0.3417, 0.0082, 0.0146], ["N", 0.1629, 0.1641, 0.0125], ["N", 0.3365, 0.5041, 0.013], ["N", 0.4979, 0.8349, 0.0116], ["N", 0.5009, 0.3391, 0.0152], ["N", 0.6701, 0.6689, 0.0148], ["N", 0.8397, 0.0055, 0.0122], ["N", 0.6702, 0.1714, 0.0153], ["N", 0.842, 0.5056, 0.0141], ["N", 0.0079, 0.8365, 0.0109], ["N", 0.0075, 0.3364, 0.0137], ["Ga", 0.1678, 0.6684, 0.057], ["Ga", 0.3348, 0.0011, 0.0559], ["Ga", 0.1652, 0.1658, 0.0549], ["Ga", 0.3338, 0.5004, 0.0549], ["Ga", 0.4987, 0.8334, 0.0549], ["Ga", 0.4991, 0.3341, 0.0564], ["Ga", 0.6659, 0.666, 0.0563], ["Ga", 0.8355, 0.0011, 0.0551], ["Ga", 0.6665, 0.1664, 0.0564], ["Ga", 0.8344, 0.5011, 0.0566], ["Ga", 0.0023, 0.835, 0.0547], ["Ga", 0.0017, 0.3332, 0.0561], ["N", 0.0, 0.5, 0.0697], ["N", 0.1667, 0.8333, 0.0697], ["N", 0.0, 0.0, 0.0697], ["N", 0.1667, 0.3333, 0.0697], ["N", 0.3333, 0.6667, 0.0697], ["N", 0.3333, 0.1667, 0.0697], ["N", 0.5, 0.5, 0.0697], ["N", 0.6667, 0.8333, 0.0697], ["N", 0.5, 0.0, 0.0697], ["N", 0.6667, 0.3333, 0.0697], ["N", 0.8333, 0.6667, 0.0697], ["N", 0.8333, 0.1667, 0.0697], ["Ga", 0.0, 0.5, 0.1118], ["Ga", 0.1667, 0.8333, 0.1118], ["Ga", 0.0, 0.0, 0.1118], ["Ga", 0.1667, 0.3333, 0.1118], ["Ga", 0.3333, 0.6667, 0.1118], ["Ga", 0.3333, 0.1667, 0.1118], ["Ga", 0.5, 0.5, 0.1118], ["Ga", 0.6667, 0.8333, 0.1118], ["Ga", 0.5, 0.0, 0.1118], ["Ga", 0.6667, 0.3333, 0.1118], ["Ga", 0.8333, 0.6667, 0.1118], ["Ga", 0.8333, 0.1667, 0.1118], ["N", 0.1667, 0.6667, 0.1256], ["N", 0.3333, 1.0, 0.1256], ["N", 0.1667, 0.1667, 0.1256], ["N", 0.3333, 0.5, 0.1256], ["N", 0.5, 0.8333, 0.1256], ["N", 0.5, 0.3333, 0.1256], ["N", 0.6667, 0.6667, 0.1256], ["N", 0.8333, 1.0, 0.1256], ["N", 0.6667, 0.1667, 0.1256], ["N", 0.8333, 0.5, 0.1256], ["N", 0.0, 0.8333, 0.1256], ["N", 1.0, 0.3333, 0.1256], ["Ga", 0.1667, 0.6667, 0.1677], ["Ga", 0.3333, 1.0, 0.1677], ["Ga", 0.1667, 0.1667, 0.1677], ["Ga", 0.3333, 0.5, 0.1677], ["Ga", 0.5, 0.8333, 0.1677], ["Ga", 0.5, 0.3333, 0.1677], ["Ga", 0.6667, 0.6667, 0.1677], ["Ga", 0.8333, 1.0, 0.1677], ["Ga", 0.6667, 0.1667, 0.1677], ["Ga", 0.8333, 0.5, 0.1677], ["Ga", 0.0, 0.8333, 0.1677], ["Ga", 1.0, 0.3333, 0.1677], ["N", 0.0, 0.5, 0.1815], ["N", 0.1667, 0.8333, 0.1815], ["N", 0.0, 0.0, 0.1815], ["N", 0.1667, 0.3333, 0.1815], ["N", 0.3333, 0.6667, 0.1815], ["N", 0.3333, 0.1667, 0.1815], ["N", 0.5, 0.5, 0.1815], ["N", 0.6667, 0.8333, 0.1815], ["N", 0.5, 0.0, 0.1815], ["N", 0.6667, 0.3333, 0.1815], ["N", 0.8333, 0.6667, 0.1815], ["N", 0.8333, 0.1667, 0.1815], ["Ga", 0.0, 0.5, 0.2236], ["Ga", 0.1667, 0.8333, 0.2236], ["Ga", 0.0, 0.0, 0.2236], ["Ga", 0.1667, 0.3333, 0.2236], ["Ga", 0.3333, 0.6667, 0.2236], ["Ga", 0.3333, 0.1667, 0.2236], ["Ga", 0.5, 0.5, 0.2236], ["Ga", 0.6667, 0.8333, 0.2236], ["Ga", 0.5, 0.0, 0.2236], ["Ga", 0.6667, 0.3333, 0.2236], ["Ga", 0.8333, 0.6667, 0.2236], ["Ga", 0.8333, 0.1667, 0.2236], ["N", 0.1667, 0.6667, 0.2374], ["N", 0.3333, 1.0, 0.2374], ["N", 0.1667, 0.1667, 0.2374], ["N", 0.3333, 0.5, 0.2374], ["N", 0.5, 0.8333, 0.2374], ["N", 0.5, 0.3333, 0.2374], ["N", 0.6667, 0.6667, 0.2374], ["N", 0.8333, 1.0, 0.2374], ["N", 0.6667, 0.1667, 0.2374], ["N", 0.8333, 0.5, 0.2374], ["N", 0.0, 0.8333, 0.2374], ["N", 1.0, 0.3333, 0.2374], ["H", 0.3333, 1.0, 0.2593], ["H", 0.1667, 0.1667, 0.2593], ["H", 0.3333, 0.5, 0.2593], ["H", 0.5, 0.8333, 0.2593], ["H", 0.6667, 0.6667, 0.2593], ["H", 0.6667, 0.1667, 0.2593], ["H", 0.8333, 0.5, 0.2593], ["H", 0.0, 0.8333, 0.2593], ["H", 1.0, 0.3333, 0.2593], ["Zr", 0.9046, 0.7026, 0.682], ["N", 0.957, 0.5749, 0.7219], ["O", 0.7431, 0.28, 0.9155], ["O", 0.8729, 0.33, 0.7479], ["Zr", 0.8178, 0.9896, 0.6745], ["O", 0.0268, 0.1984, 0.7856], ["O", 0.8237, 0.0432, 0.7542], ["O", 0.9537, 0.547, 0.9237], ["O", 0.7953, 0.7211, 0.7466], ["O", 0.6907, 0.4912, 0.9132], ["O", 0.03, 0.1277, 0.8435], ["Si", 0.3157, 0.8708, 0.6625], ["N", 0.3233, 0.1541, 0.9608], ["N", 0.1824, 0.3169, 0.9567], ["Zr", 0.3658, 0.0154, 0.9386], ["O", 0.4642, 0.0422, 0.9026], ["Si", 0.2373, 0.979, 0.7096], ["O", 0.4781, 0.5126, 0.7369], ["Si", 0.5261, 0.6734, 0.6515], ["O", 0.8345, 0.2266, 0.9631], ["O", 0.3528, 0.9951, 0.6862], ["O", 0.6364, 0.6227, 0.7925], ["O", 0.8344, 0.4584, 0.8714], ["Si", 0.5441, 0.8209, 0.8463], ["O", 0.2195, 0.3471, 0.7435], ["Si", 0.6531, 0.4923, 0.9489], ["O", 0.1209, 0.6917, 0.7699], ["O", 0.9918, 0.0355, 0.6454], ["O", 0.2237, 0.1188, 0.7091], ["O", 0.1642, 0.348, 0.6462], ["Zr", 0.3843, 0.2978, 0.7303], ["O", 0.4442, 0.1912, 0.7567], ["Si", 0.3261, 0.545, 0.8783], ["O", 0.2643, 0.7286, 0.6834], ["Zr", 0.8771, 0.9389, 0.845], ["Zr", 0.1623, 0.6981, 0.7248], ["O", 0.5546, 0.0157, 0.756], ["O", 0.7129, 0.5499, 0.6972], ["N", 0.6164, 0.2234, 0.8457], ["Si", 0.7586, 0.6218, 0.774], ["O", 0.0768, 0.7348, 0.8666], ["N", 0.8213, 0.8258, 0.6899], ["O", 0.2972, 0.6074, 0.7282], ["Si", 0.7947, 0.8053, 0.9457], ["O", 0.5619, 0.0857, 0.9595], ["O", 0.5323, 0.3002, 0.7048], ["Zr", 0.9422, 0.4975, 0.7769], ["N", 0.5101, 0.5032, 0.9573], ["O", 0.2641, 0.0314, 0.86], ["N", 0.6772, 0.3646, 0.9626], ["Si", 0.414, 0.0331, 0.7628], ["O", 0.1774, 0.8372, 0.6439], ["Si", 0.805, 0.3063, 0.656], ["O", 0.6865, 0.8342, 0.9626], ["O", 0.4821, 0.6688, 0.8641], ["Zr", 0.6286, 0.6181, 0.8852], ["O", 0.9421, 0.4422, 0.6435], ["Zr", 0.9043, 0.6416, 0.8398], ["Zr", 0.1285, 0.8722, 0.7827], ["Si", 0.7827, 0.3303, 0.8442], ["O", 0.5593, 0.796, 0.813], ["O", 0.899, 0.2831, 0.8448], ["O", 0.7895, 0.655, 0.9598], ["O", 0.7363, 0.7618, 0.9134], ["Zr", 0.164, 0.6748, 0.9302], ["O", 0.594, 0.7922, 0.7575], ["Zr", 0.0722, 0.3134, 0.8258], ["O", 0.0048, 0.9213, 0.8836], ["O", 0.6657, 0.3183, 0.6434], ["N", 0.3661, 0.6355, 0.6415], ["N", 0.9659, 0.9329, 0.9482], ["Si", 0.8148, 0.4431, 0.9062], ["O", 0.1695, 0.1307, 0.9144], ["Si", 0.9345, 0.0347, 0.7785], ["O", 0.5462, 0.5374, 0.6408], ["Zr", 0.7589, 0.4098, 0.7207], ["O", 0.0384, 0.9775, 0.7676], ["O", 0.0955, 0.8373, 0.7012], ["O", 0.6607, 0.8237, 0.6419], ["O", 0.5042, 0.6519, 0.686], ["O", 0.8355, 0.4522, 0.8184], ["Si", 0.7056, 0.235, 0.9494], ["O", 0.4533, 0.9326, 0.6426], ["Si", 0.6548, 0.9538, 0.7455], ["O", 0.6654, 0.929, 0.711], ["Si", 0.2262, 0.2059, 0.9448], ["N", 0.222, 0.5825, 0.963], ["O", 0.8007, 0.1615, 0.6443], ["Si", 0.3348, 0.5158, 0.7507], ["N", 0.7636, 0.686, 0.8537], ["Zr", 0.457, 0.0559, 0.8606], ["O", 0.7298, 0.4676, 0.7634], ["O", 0.838, 0.933, 0.8037], ["Si", 0.0653, 0.9596, 0.9174], ["Si", 0.116, 0.8962, 0.8619], ["O", 0.4063, 0.4747, 0.8971], ["O", 0.0561, 0.442, 0.7966], ["Zr", 0.6593, 0.7129, 0.7174], ["Zr", 0.3324, 0.5134, 0.9401], ["O", 0.2237, 0.4503, 0.8535], ["O", 0.0883, 0.417, 0.7009], ["N", 0.2698, 0.9269, 0.7418], ["N", 0.2728, 0.6085, 0.9057], ["N", 0.338, 0.2042, 0.6456], ["Zr", 0.17, 0.1938, 0.6676], ["O", 0.4348, 0.8716, 0.8504], ["O", 0.039, 0.8717, 0.8297], ["N", 0.2708, 0.8408, 0.9626], ["O", 0.7857, 0.2942, 0.6901], ["N", 0.3647, 0.5644, 0.7842], ["Zr", 0.5105, 0.3586, 0.665], ["Zr", 0.0079, 0.2746, 0.7308], ["O", 0.3345, 0.9801, 0.7941], ["O", 0.6972, 0.9176, 0.8601], ["O", 0.9053, 0.6793, 0.7931], ["O", 0.3416, 0.3727, 0.6879], ["Zr", 0.2723, 0.5331, 0.68], ["Si", 0.5289, 0.6845, 0.7879], ["O", 0.8613, 0.6688, 0.642], ["O", 0.9762, 0.1386, 0.6979], ["O", 0.1645, 0.889, 0.9172]]}, "definitions": "The barrier for holes is the channel's valence edge less the insulator's, and that for electrons is the insulator's conduction edge less the channel's. By our own rule, the glass's valence edge passes over one filled level for every 20 anions, which in oxides usually puts it 0.2 to 0.7 eV under the highest, and with nitrogen can put it further. Its conduction edge passes over up to as many empty levels that are spread over fewer than ten atoms.", "run_times": ["r²SCAN and HSE06 on the channel's crystal (4 atoms): 11 s on 16 vCPUs (Intel Xeon).", "melt, quench and vibrations of the glass with PET-MAD, 6 runs (107 atoms): 1,983 to 2,077 s each on 4 vCPUs (AMD EPYC).", "r²SCAN relaxation of the glass in the DFT code, 6 runs (107 atoms): 164 to 730 s each on 16 vCPUs (AMD EPYC, Intel Xeon).", "levels of the glass in the DFT code, once with HSE06 and twice with dielectric-dependent PBE0, 6 runs (107 atoms): 337 to 569 s each on 16 vCPUs (Intel Xeon).", "melt and quench of the insulator on the channel with PET-MAD, 10 runs (289 atoms): 852 to 2,166 s each on 16 vCPUs (AMD EPYC, Intel Xeon).", "r²SCAN relaxation of the stack in the DFT code, 10 runs (379 atoms): 428 to 929 s each on 16 vCPUs (Intel Xeon)."]}